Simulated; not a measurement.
{"formula": "NbFe2", "space_group": "P6_3/mmc", "property": "relaxed structure and ground state", "method": {"name": "optB88-vdW", "program": "VASP 6.6.1", "in_general": "The crystal is relaxed with density functional theory in VASP, a plane-wave PAW code, using optB88-vdW, a nonlocal van der Waals functional, with spin. DFT starts from a learned potential's guess (PET-MAD or PET-OMat) where that lies near the starting structure, and from the starting structure too where the guess goes far. A few collinear magnetic orders are tried wherever a moment survives, and the relaxation keeps the starting symmetry unless such an order lowers it. All this is at 0 K, for perfectly ordered crystals, without zero-point energy, spin–orbit coupling or a Hubbard U. VASP gives the energies, forces and stresses, and our own optimiser moves the atoms and the cell, with the stress corrected for the finite cutoff.", "caveats": ["This functional's exchange is a GGA's, which makes a magnetic insulator's gap far too narrow, or closes it. In our test rev-vdW-DF2 gave NiCl₂ 1.0 eV, where HSE06 gave 4.2."]}, "notes": ["This functional's exchange is a GGA's, which makes a magnetic insulator's gap far too narrow, or closes it. In our test rev-vdW-DF2 gave NiCl₂ 1.0 eV, where HSE06 gave 4.2."], "values": {"volume_Å3_per_atom": 12.8, "density_g_per_cm3": 8.84, "formation_energy_eV_per_atom": -0.159, "band_gap_eV": 0.0, "magnetic_order": "ferrimagnetic", "net_spin_moment_μB_per_formula_unit": 0.43, "largest_atomic_spin_moment_μB": 1.26}, "structure": {"cell": {"a": 4.753, "c": 7.855}, "sites": [["Nb", "4f", "1/3", "2/3", 0.0668], ["Fe", "2a", 0, 0, 0], ["Fe", "6h", 0.8291, 0.6582, 0.25]], "relaxed_in": "optB88-vdW", "starting_structure": "a calculated one from the Materials Project", "before_relaxation": {"space_group": "P6_3/mmc", "cell": {"a": 4.777, "c": 8.078}, "sites": [["Nb", "4f", "1/3", "2/3", 0.0669], ["Fe", "2a", 0, 0, 0], ["Fe", "6h", 0.8297, 0.6594, 0.25]]}}, "notes_on_the_results": {"notes": ["Relaxed NbFe₂: space group P6_3/mmc, 12 atoms in the primitive cell, 12.80 Å³ per atom, 8.84 g/cm³", "Neighbours: Nb has 12 Fe (6 at 2.78, 3 at 2.79 and 3 at 2.82 Å) and 4 Nb (1 at 2.88 and 3 at 2.94 Å). Fe1 has 6 Fe at 2.42 Å and 6 Nb at 2.79 Å [icosahedron]. Fe2 has 6 Fe (2 at 2.32, 2 at 2.42 and 2 at 2.44 Å) and 6 Nb (4 at 2.78 and 2 at 2.82 Å) [icosahedron].", "Formation energy: −0.159 eV per atom, from bcc Nb (space group Im-3m) and ferromagnetic bcc Fe (space group Im-3m).", "Magnetism: ferrimagnetic, with a net moment of 0.43 μB per formula unit (μ₀M = 0.130 T). Spins are parallel out to 2.32 Å, and opposed in all of the Fe1–Fe2 pairs at 2.42 Å and in none of the Fe2–Fe2 pairs at 2.44 Å. The moments within atomic spheres, whose radii are about 0.4 of each atom's shortest bond and so grow with it, are Nb −0.11, Fe1 −1.26, Fe2 0.81 μB.", "This is the lowest state found from 29 collinear starts (two more did not converge). On the structure relaxed from parallel spins, rougher runs with fewer k-points give the states these energies in meV per Fe, by the share of pairs that are opposed: this order (none of Fe2–Fe2 at 2.32 Å, all of Fe1–Fe2 at 2.42 Å, none of Fe1–Fe1 at 3.93 Å and none of Fe2–Fe2 at 4.17 Å), 0; none of Fe2–Fe2 at 2.32 Å, half of Fe1–Fe2 at 2.42 Å, none of Fe1–Fe1 at 3.93 Å and all of Fe2–Fe2 at 4.17 Å, +6.7; none of Fe2–Fe2 at 2.32 Å and all at 4.17 Å (1.1 μB on only 3/4 of the Fe), +7.0. Some spins of a parallel start turned over by themselves, so there is no relaxed parallel state to compare with. The list leaves out further states, from +7.0 up.", "Band gap (optB88-vdW): none, so it is a metal. The density of states at the Fermi level, averaged over about 0.1 eV, is 0.99 per eV per atom. Its spin polarisation is 15%, in favour of the majority spin."]}, "run_times": {"this_calculation": ["VASP, optB88-vdW single point, 36 runs (12 atoms): from 2.3 min (196 k-points, light settings) to 21 min (196 k-points, spin-polarised, light settings) on 16 vCPUs, summing to 5.9 h.", "VASP, optB88-vdW single point, 3 runs (24 atoms, spin-polarised): from 18 min (96 k-points, light settings) to 41 min (160 k-points) on 32 vCPUs (AMD EPYC), summing to 87 min.", "The learned potential PET-OMat, finite-difference Hessian to precondition DFT's relaxation, 15 runs: from 7 s (12 atoms) to 15 s (24 atoms) on 4 vCPUs (AMD EPYC), summing to 3.0 min.", "VASP, optB88-vdW relaxation, 9 runs (12 atoms, spin-polarised): from 20 min (196 k-points, 3 steps) to 81 min (196 k-points, 10 steps) on 16 vCPUs, summing to 6.6 h.", "VASP, optB88-vdW relaxation (24 atoms, 72 k-points, spin-polarised, 4 steps): 1.7 h on 32 vCPUs (AMD EPYC).", "VASP, optB88-vdW single point, with its SCF unconverged, 4 runs (24 atoms, 96 k-points, spin-polarised, light settings): 1.8 to 4.0 h each on 32 vCPUs, summing to 11 h.", "VASP, check of an input that wasn't run, unfinished, 2 runs: 2 s each on 32 vCPUs.", "VASP, check of an input that wasn't run, unfinished, 2 runs: 2 s each on 16 vCPUs (AMD EPYC).", "VASP, optB88-vdW relaxation, with its SCF unconverged, 4 runs (12 atoms, 196 k-points, spin-polarised): 64 min to 2.0 h each on 16 vCPUs, summing to 6.1 h.", "VASP, optB88-vdW relaxation, unconverged (12 atoms, 196 k-points, spin-polarised, 26 steps): 3.7 h on 16 vCPUs (AMD EPYC).", "VASP, optB88-vdW relaxation, unconverged (24 atoms, 72 k-points, spin-polarised, 26 steps): 5.2 h on 32 vCPUs (AMD EPYC).", "VASP, optB88-vdW relaxation, unfinished (24 atoms, 72 k-points, spin-polarised): 10 h on 32 vCPUs (AMD EPYC).", "VASP, optB88-vdW single point with band energies (12 atoms, 405 k-points, bands at 88 k-points, spin-polarised): 21 min on 16 vCPUs (AMD EPYC).", "Together these used 1307 vCPU-hours."]}}